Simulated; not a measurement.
{"formula": "Tl2LaBiSe4", "space_group": "P2/m", "property": "band gap", "method": {"name": "HSE06, without phonons or spin–orbit coupling, but for the values that name the coupling", "program": "dft", "known_error": "In our tests on 56 compounds of Tl, Pb or Bi, HSE06 without spin–orbit coupling missed the measured gap by 0.5 eV on average, and was usually too wide."}, "notes": ["The change that spin–orbit coupling makes to the gap is from HSE06 made self-consistent with it.", "The gap with the coupling is the one to compare with measurement.", "In our tests on 16 gaps under 4 eV, HSE06 with the coupling was 0.2 eV narrower than measured on average, and it can be 1 eV narrower in an ionic crystal.", "Coordinates of k are in the reciprocal axes of the conventional cell.", "The remaining notes are on the crystal's structure and ground state.", "The ground state's two gaps alone don't show whether spin–orbit coupling has inverted the bands."], "caution": "Some of these results are doubtful; see the notes after them.", "structure": {"cell": {"a": 7.473, "b": 4.319, "c": 7.995, "beta": 108.27}, "sites": [["Tl", "1a", 0, 0, 0], ["Tl", "1e", 0.5, 0.5, 0], ["La", "1f", 0, 0.5, 0.5], ["Bi", "1g", 0.5, 0, 0.5], ["Se", "2m", 0.2426, 0, 0.7166], ["Se", "2n", 0.2646, 0.5, 0.2834]], "relaxed_in": "r²SCAN+rVV10", "starting_structure": "a calculated one from the Alexandria database"}, "values": {"band_gap_eV": 0.97, "gap_type": "indirect", "valence_top_at": "zone-boundary point k = (0, 0, 0.5)", "conduction_bottom_at": "Γ", "least_direct_gap_eV": 1.47, "least_direct_gap_at": "Γ", "band_gap_with_spin_orbit_eV": 0.31, "least_direct_gap_with_spin_orbit_eV": 0.79}, "ground_state": {"method": "r²SCAN+rVV10", "program": "dft", "energy_above_hull_meV_per_atom": 8, "band_gap_eV": 0.77, "band_gap_with_spin_orbit_eV": 0.15, "magnetic_order": "none"}, "notes_on_the_results": {"notes": ["In so narrow a gap the coupling may have inverted the bands, which this calculation doesn't check."]}, "run_times": {"this_property": ["HSE06 single point with band energies, 3 runs (8 atoms): from 12 s (30 k-points, bands at 6 k-points) to 22 s (45 k-points, bands at 7 k-points) on 16 vCPUs, summing to 50 s.", "HSE06+SOC single point with band energies, 2 runs (8 atoms, 45 k-points): 84 s (bands at 1 k-point) and 2.0 min (bands at 7 k-points) on 32 vCPUs (Intel Xeon).", "Together these used 2.0 vCPU-hours."]}}